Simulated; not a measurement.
{"formula": "FeF2", "space_group": "P4_2/mnm", "property": "the elastic constants, and the bulk, shear and Young's moduli", "method": {"name": "small strains, starting from the crystal as relaxed in r²SCAN+D4", "program": "our DFT code", "run_in": "r²SCAN+D4", "as_run": ["Our DFT code strained the relaxed crystal, in r²SCAN+D4."], "in_general": "The cell is strained slightly along each independent direction, its atoms are relaxed, and the elastic constants are read from the stresses, in the ground state's own method and magnetic order. The moduli are Hill's means for a dense polycrystal at 0 K. They say how a perfect crystal gives at first, and nothing of when it yields or breaks. Our DFT code, VASP or ABINIT gives the forces and stresses, and our own scripts fit the constants to them. Outside our DFT code they also relax the atoms, and they correct VASP's stress for its cutoff."}, "notes": ["Our DFT code strained the relaxed crystal, in r²SCAN+D4."], "caution": "Some of these results are doubtful; see the notes after them.", "structure": {"cell": {"a": 4.639, "c": 3.324}, "sites": [["Fe", "2a", 0, 0, 0], ["F", "4f", 0.3007, 0.3007, 0]], "relaxed_in": "r²SCAN+D4", "starting_structure": "a measured one from the Crystallography Open Database"}, "values": {"bulk_modulus_in_GPa": 113, "shear_modulus_in_GPa": 35, "Young's_modulus_in_GPa": 95}, "notes_on_the_results": {"notes": ["Elastic constants in GPa (atoms relaxed under strains of about 1%, x along a and y in the plane of a and b): C₁₁ = 128, C₁₂ = 102, C₁₃ = 97.2, C₃₃ = 187, C₄₄ = 36.3, C₆₆ = 83.1.", "A polycrystal, by Hill's mean: bulk modulus 113 GPa, shear modulus 34.9 GPa, Young's modulus 94.9 GPa, Poisson's ratio 0.36. The crystal is so anisotropic that the mean is only a rough guide, since Reuss's and Voigt's bounds put the shear modulus between 28.8 and 40.9 GPa.", "A scan of these strained cells with the program dftd4 found no sharp step in D4."]}, "run_times": {"this_calculation": ["Our DFT code, r²SCAN+D4 relaxation in a fixed cell for the elastic constants, 2 runs (6 atoms, 250 k-points, spin-polarised): 27 s (5 steps) and 51 s (4 steps) on 16 vCPUs (AMD EPYC).", "Our DFT code, r²SCAN+D4 relaxation in a fixed cell for the elastic constants, 3 runs (6 atoms, 250 k-points, spin-polarised): from 23 s (1 step) to 28 s (4 steps) on 4 vCPUs, summing to 77 s.", "dftd4, D4 dispersion coefficients under strain (6 atoms): 1 s on 4 vCPUs (Intel Xeon).", "Together these used 26 vCPU-minutes."]}}